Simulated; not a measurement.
{"formula": "Sc4Rh", "space_group": "I4/m", "property": "magnetic moments under pressure", "method": {"name": "r²SCAN, from cells of slightly less and more volume with the shape and atoms relaxed, at 0 K", "program": "dft", "known_error": "In our tests of r²SCAN on three strongly magnetic metals, the net moment's fall with pressure was within 12% of the measured one in two of them, but three times too small in YFe₂, and in 29 crystals whose d ln m/d ln V was 1 or more, another meta-GGA found no magnetic order in half, and typically differed by a factor of two in the rest."}, "caution": "The crystal's structure or ground state is in some doubt; see the notes after the results.", "structure": {"cell": {"a": 8.063, "c": 3.322}, "sites": [["Sc", "8h", 0.2361, 0.422, 0], ["Rh", "2a", 0, 0, 0]], "relaxed_in": "r²SCAN", "starting_structure": "a calculated one from the Alexandria database"}, "values": {"log_moment_slope_with_log_volume": -0.07, "hydrostatic_bulk_modulus_GPa": 69.0}, "ground_state": {"method": "r²SCAN", "program": "dft", "energy_above_hull_meV_per_atom": 46, "magnetic_order": "antiferromagnetic"}, "notes_on_the_results": {"notes": ["With 2% less and more volume (steps of 0.02 in ln V), and the shape and atoms relaxed, in the same magnetic order, the pressure changes by +1.43 and −1.33 GPa, which is a bulk modulus of 69.0 GPa. Each 1% of volume changes a by 0.39% and c by 0.22%.", "The integral of the spin density's size, which is 0.34 μB per atom, changes by +0.15% when squeezed and by −0.13% when stretched, so d ln m/d ln V is −0.07.", "The remaining notes are on the crystal's structure and ground state.", "Only some starts reach its moments, and DFT often gives such a metal moments that the real one lacks, so this one's may not be real."]}, "run_times": {"this_property": ["r²SCAN relaxation in a fixed cell, 5 runs (10 atoms, 400 k-points, spin-polarised): from 15 s (1 step) to 34 s (3 steps) on 16 vCPUs (AMD EPYC), summing to 2.1 min."]}}